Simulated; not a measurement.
{"formula": "C6H4MoN6O8Zn2", "space_group": "I-42m", "property": "Bader charges", "method": {"name": "r²SCAN+rVV10, with Bader's analysis of the density", "program": "our DFT code", "known_error": "In our tests on over 100 crystals, our DFT code's and VASP's mean charges of an element differed by 0.01 e in the median, and by about 0.3 e at most, in perchlorates, where our DFT code's match a calculation with all the electrons."}, "notes": ["Sites are numbered by element in the order of the structure's list, and are given only where an element's atoms differ by 0.05 e or more.", "A Bader charge is not an oxidation state: in a salt it's usually smaller, and in an alloy it also counts how the atoms share the space.", "Our own script averages the atoms' charges, and gives any maximum of the density on a bond between two like atoms of a non-metal or metalloid to those atoms.", "The remaining notes are on the crystal's structure and ground state.", "The gap in r²SCAN+rVV10 is typically 20 to 30% too narrow, by our tests."], "caution": "The crystal's structure or ground state is in some doubt; see the notes after the results.", "structure": {"cell": {"a": 13.577, "c": 9.349}, "sites": [["Zn", "8f", 0.3052, 0, 0], ["Mo", "4d", 0, 0.5, 0.25], ["C", "8i", 0.1655, 0.1655, 0.0029], ["C", "16j", 0.1621, 0.2345, 0.7986], ["O", "16j", 0.0424, 0.4017, 0.1433], ["O", "16j", 0.0744, 0.1881, 0.2034], ["N", "8i", 0.141, 0.141, 0.1456], ["N", "16j", 0.1188, 0.2357, 0.9294], ["H", "16j", 0.1392, 0.2842, 0.7149]], "relaxed_in": "r²SCAN+rVV10", "starting_structure": "a measured one from the Crystallography Open Database"}, "values": {"mean_charges_e": {"Zn": 1.37, "Mo": 2.75, "C": 0.8, "O": -0.77, "N": -0.78, "H": 0.14}, "charges_of_unlike_sites_e": {"C1": 1.47, "C2": 0.47, "O1": -1.06, "O2": -0.49, "N1": 0.29, "N2": -1.31}, "mean_basin_volumes_Å3": {"Zn": 10.2, "Mo": 11.5, "C": 9.5, "O": 17.1, "N": 11.6, "H": 6.2}}, "ground_state": {"method": "r²SCAN+rVV10", "program": "our DFT code", "energy_above_hull_meV_per_atom": 407, "magnetic_order": "none"}, "notes_on_the_results": {"notes": ["The basins leave out 26% of the cell, where the density is under 0.001 electrons per bohr³.", "The remaining notes are on the crystal's structure and ground state.", "The crystal's relaxation moved far from the starting structure.", "Its volume ends 7% smaller and its cell's c ends 7% shorter than in the measured structure from which it began."]}, "run_times": {"this_property": ["Our DFT code, r²SCAN+rVV10 single point with Bader charges (54 atoms, 45 k-points): 51 s on 16 vCPUs (AMD EPYC)."]}}